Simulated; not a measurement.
{"property": "segregation of a dopant, solute or vacancy to a planar fault", "host": "Ag", "host_structure": "fcc", "fault": "coherent twin boundary on (1 1 1)", "guest": "Ca on a site of Ag", "series": ["Guests on sites of Ag at the coherent twin boundary on (1 1 1) in fcc Ag"], "definition": "A segregation energy is that of the cell with the guest at a site, less that with it at the reference, 7.1 Å from the fault's middle. A negative one means that the fault binds the guest.", "method": "r²SCAN in VASP 6.6.1, with plane waves and PAW, in a fixed periodic cell of 168 sites, in which the faults lie 17 Å apart and the guest 10.1 Å from its images. The learned potential PET-MAD, which knows no charge, relaxed 12 starts, with the guest or its neighbours pushed off each site. r²SCAN relaxed every atom, from each ideal site, with no shake to break a start's symmetry. It took the PAW files Ag and Ca_sv, and our own optimiser moved the atoms. Any Bader charges are critic2's, on VASP's grid, and any moments are within the PAW spheres. The plane waves had a cutoff of 350 eV, with Gaussian smearing of 0.2 eV, and energies are taken to zero width. It was relaxed on 4×4×1 k-points, and its energy is on 6×6×2. Each final structure was run with and without spin, on the coarser mesh, and the lower state kept. PBEsol and RPBE repeated the main sites as single points on r²SCAN's structures, at 350 and 350 eV. The structures were scaled by 0.987 for PBEsol and 1.026 for RPBE, which brings the pure host to that functional's own volume. There is no spin–orbit coupling, and no vibration or temperature. Neighbours are listed out to 3.54 Å, or to 1.22 times the nearest one's distance if that is more. The clean fault's and the perfect crystal's values are from smaller cells, with their own meshes and cutoffs.", "known_errors": "No segregation energy has been checked directly. The changes that they imply in an intrinsic fault's energy missed their check against four measured alloys of Cu and Ag, with 5 to 10% of solute: all fell, as measured, but the median error was 75% (8 mJ/m²), and the three of Cu fell too far. Wider or longer cells, or denser k-meshes, moved the energies of ten substitutional solutes in nonmagnetic elemental metals by 0.005 eV (5%) on average, and at most by 0.02. Larger cells weren't tried in compounds. A search with three times the starts and no symmetry changed one of 13 cases drawn at random, none of them an interstitial, by over 0.01 eV. That was Ni in TiN, by 0.06, which can leave its site in several directions. A metal's expansion is an estimate, corrected by the finer mesh's stress and a guessed stiffness, and can differ by 0.05 Å from its relaxed structure's. Any checks and tests that are quoted were made in another program, our DFT code, on like cells. On six nonmagnetic solutes in metals, the two programs' segregation energies differed on average by 0.005 eV (6%) in r²SCAN, and 0.006 (9%) in PBEsol and RPBE.", "segregation_energy_on_the_site_nearest_the_fault's_middle_eV": {"r2SCAN": -0.02, "PBEsol": -0.019, "RPBE": -0.017}, "agreement": "The methods agree on the sign. They span 0.003, or 16% of their mean size.", "sites": [{"height_ang": 0.0, "segregation_energy_eV": {"r2SCAN": -0.02, "PBEsol": -0.019, "RPBE": -0.017}, "r2SCAN": {"without_the_guest": {"stacking": "hexagonal", "neighbours_ang": "6 Ag at 2.904, 6 Ag at 2.909"}, "neighbours_ang": "6 Ag at 2.971, 6 Ag at 2.998", "move_off_the_site_ang": 0.0, "bader_charge_e": 1.4, "segregation_on_the_coarser_mesh_eV": -0.015}}, {"height_ang": -2.38, "segregation_energy_eV": {"r2SCAN": -0.013, "PBEsol": -0.016, "RPBE": -0.009}, "r2SCAN": {"without_the_guest": {"stacking": "cubic", "neighbours_ang": "9 Ag at 2.904, 3 Ag at 2.909"}, "neighbours_ang": "6 Ag at 2.969, 3 Ag at 2.991, 3 Ag at 2.997", "move_off_the_site_ang": 0.01, "bader_charge_e": 1.4, "segregation_on_the_coarser_mesh_eV": -0.012}}, {"height_ang": -4.75, "segregation_energy_eV": {"r2SCAN": 0.0}, "r2SCAN": {"without_the_guest": {"stacking": "cubic", "neighbours_ang": "12 Ag at 2.905"}, "neighbours_ang": "6 Ag at 2.969, 6 Ag at 2.994", "move_off_the_site_ang": 0.0, "bader_charge_e": 1.4, "segregation_on_the_coarser_mesh_eV": -0.002}}, {"height_ang": -7.12, "role": "the reference", "stands_at_eV": 0.0, "r2SCAN": {"without_the_guest": {"stacking": "cubic", "neighbours_ang": "12 Ag at 2.905"}, "neighbours_ang": "6 Ag at 2.969, 6 Ag at 2.992", "move_off_the_site_ang": 0.0, "bader_charge_e": 1.4}}], "clean_fault_r2SCAN": {"energy_mJ_per_m2": 9.3, "expansion_along_the_normal_ang": 0.01, "volume_for_each_site_ang3": 17.33}, "perfect_crystal_r2SCAN": {"space_group": "Fm-3m (225)", "unstrained_cell_to_which_the_indices_refer": {"a_ang": 4.106, "b_ang": 4.106, "c_ang": 4.106, "alpha": 90.0, "beta": 90.0, "gamma": 90.0}, "bulk_modulus_at_fixed_shape_and_sites_GPa": 103}, "structures_r2SCAN": {"about": "The atoms are those nearest the guest, in Å from it, with z along the fault's normal.", "cell_ang": [[8.711, -5.029, 0.0], [0.0, 10.058, 0.0], [0.0, 0.0, 33.229]], "at_a_height_of_0.0_ang": ["Ca 0.000 0.000 0.000", "Ag 1.506 2.561 0.000", "Ag 2.971 0.024 0.000", "Ag -1.465 -2.585 0.000", "Ag 1.465 -2.585 0.000", "Ag -2.971 0.024 0.000", "Ag -1.506 2.561 0.000", "Ag 1.491 0.861 -2.454", "Ag 1.491 0.861 2.454", "Ag 0.000 -1.721 -2.454", "Ag 0.000 -1.721 2.454", "Ag -1.491 0.861 -2.454", "Ag -1.491 0.861 2.454", "Ag -2.873 -1.659 -2.367", "Ag -2.873 -1.659 2.367", "Ag 2.873 -1.659 -2.367", "Ag 2.873 -1.659 2.367", "Ag 0.000 3.317 -2.367", "Ag 0.000 3.317 2.367", "Ag -4.337 -2.504 0.000", "Ag 0.000 5.008 0.000", "Ag 4.337 -2.504 0.000", "Ag 1.446 -4.215 -2.395", "Ag 1.446 -4.215 2.395", "Ag -2.927 3.360 -2.395", "Ag -2.927 3.360 2.395", "Ag -1.454 -0.839 -4.784", "Ag -1.454 -0.839 4.784", "Ag 1.454 -0.839 -4.784", "Ag 1.454 -0.839 4.784"], "at_the_reference": ["Ca 0.000 0.000 0.000", "Ag 1.485 2.571 0.000", "Ag 2.969 0.000 0.000", "Ag -1.485 -2.571 0.000", "Ag 1.485 -2.571 0.000", "Ag -2.969 0.000 0.000", "Ag -1.485 2.571 0.000", "Ag 1.491 0.861 -2.447", "Ag 0.000 -1.721 -2.447", "Ag -1.491 0.861 -2.447", "Ag -1.491 -0.861 2.448", "Ag 1.491 -0.861 2.448", "Ag 0.000 1.721 2.448", "Ag 2.881 1.664 2.372", "Ag -2.882 -1.664 -2.371", "Ag 0.000 -3.327 2.372", "Ag 2.882 -1.664 -2.371", "Ag -2.881 1.664 2.372", "Ag 0.000 3.327 -2.371", "Ag 4.355 2.515 0.000", "Ag 0.000 -5.029 0.000", "Ag -4.355 2.515 0.000", "Ag 1.449 -4.210 -2.390", "Ag -2.921 3.360 -2.390", "Ag 2.921 -3.359 2.391", "Ag -1.449 4.210 2.391", "Ag 1.453 0.839 4.779", "Ag -1.454 -0.839 -4.778", "Ag 0.000 -1.678 4.779", "Ag 1.454 -0.839 -4.778"]}, "run_times": ["r²SCAN relaxation of the perfect crystal, in VASP (1 atoms): 360 s on 16 vCPUs (AMD EPYC).", "r²SCAN relaxation of a fault, with single points of it and of the perfect crystal, in VASP (14 atoms): 1,988 s on 32 vCPUs (AMD EPYC).", "a search of a guest's sites and forms on the learned potential PET-MAD (168 atoms): 52 s on 16 vCPUs (AMD EPYC).", "r²SCAN runs of the wide cell without a guest, in VASP, 2 runs (168 atoms): 4,156 to 20,328 s each on 32 vCPUs (AMD EPYC, Intel Xeon).", "r²SCAN relaxation and single point of a guest at one site, in VASP, 4 runs (168 atoms): 17,668 to 57,912 s each on 32 vCPUs (AMD EPYC).", "PBEsol search for the perfect crystal's volume, in VASP (1 atoms): 79 s on 16 vCPUs (AMD EPYC).", "PBEsol single points on r²SCAN's structures, in VASP, 3 runs (168 atoms): 4,317 to 7,752 s each on 32 vCPUs (AMD EPYC, Intel Xeon).", "RPBE search for the perfect crystal's volume, in VASP (1 atoms): 108 s on 16 vCPUs (AMD EPYC).", "RPBE single points on r²SCAN's structures, in VASP, 3 runs (168 atoms): 4,924 to 7,389 s each on 32 vCPUs (AMD EPYC, Intel Xeon)."]}